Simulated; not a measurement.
{"formula": "Au5Si2Te7", "space_group": "C2", "property": "electric field gradients and quadrupole couplings", "method": {"name": "r²SCAN+rVV10", "program": "dft", "known_error": "These runs use's own PAW data, which differ from the ground state's."}, "notes": ["The gradients are for atoms at rest. Vzz is the tensor's principal value of largest size. A coupling is the size of eQVzz/h, for the isotope's tabulated quadrupole moment Q (Stone, IAEA, INDC(NDS)-0833, 2021). A site's number counts its element's sites in the structure's order.", "Spin–orbit coupling is left out, which can move the gradients at and beside Au and Te. In our tests it moved some heavy elements' by next to nothing, and Bi's in Bi₂Se₃ by over half.", "At Si, Te1, Te2, Te3 and Te4, a coarser mesh of k-points may change the gradient by up to a quarter, or by 0.04 × 10²¹ V/m² where it is small."], "caution": "The crystal's structure or ground state is in some doubt; see the notes after the results.", "values": {"sites": {"Au1": {"Vzz_1e21_V_per_m2": 12.9, "asymmetry": 0.16, "Vzz_axis": "at 71° to its shortest bond (to Te)", "isotope": "197Au", "quadrupole_coupling_size_MHz": 170, "highest_NQR_line_MHz": 85.4}, "Au2": {"Vzz_1e21_V_per_m2": 6.35, "asymmetry": 0.43, "Vzz_axis": "at 78° to its shortest bond (to Te)", "isotope": "197Au", "quadrupole_coupling_size_MHz": 84.0, "highest_NQR_line_MHz": 43.3}, "Au3": {"Vzz_1e21_V_per_m2": 9.19, "asymmetry": 0.28, "Vzz_axis": "at 82° to its shortest bond (to Te)", "isotope": "197Au", "quadrupole_coupling_size_MHz": 122, "highest_NQR_line_MHz": 61.6}, "Si": {"Vzz_1e21_V_per_m2": 1.63, "asymmetry": 0.23}, "Te1": {"Vzz_1e21_V_per_m2": -37.6, "asymmetry": 0.5}, "Te2": {"Vzz_1e21_V_per_m2": 31.2, "asymmetry": 0.03}, "Te3": {"Vzz_1e21_V_per_m2": 33.4, "asymmetry": 0.08}, "Te4": {"Vzz_1e21_V_per_m2": 32.2, "asymmetry": 0.23}}}, "structure": {"cell": {"a": 13.594, "b": 6.287, "c": 9.602, "beta": 98.26}, "sites": [["Au", "2a", 0, 0, 0], ["Au", "4c", 0.1406, 0.0393, 0.4366], ["Au", "4c", 0.202, 0.5342, 0.1381], ["Si", "4c", 0.0729, 0.512, 0.7141], ["Te", "2b", 0, 0.7547, 0.5], ["Te", "4c", 0.0631, 0.276, 0.2142], ["Te", "4c", 0.1444, 0.7684, 0.9086], ["Te", "4c", 0.216, 0.2912, 0.6497]], "relaxed_in": "r²SCAN+rVV10", "starting_structure": "a guess, made by putting other elements into a known structure and scaling its cell"}, "ground_state": {"method": "r²SCAN+rVV10", "program": "dft", "energy_above_hull_meV_per_atom": 95, "magnetic_order": "none"}, "notes_on_the_results": {"notes": ["By Löwdin's projections in the DFT code, Au1's d orbitals hold 9.76 electrons, and dxy + dx²−y² − (dxz + dyz)/2 − dz² is −0.01, with z along the axis of Vzz; Au2's d orbitals hold 9.77 electrons, and dxy + dx²−y² − (dxz + dyz)/2 − dz² is −0.02, with z along the axis of Vzz; Au3's d orbitals hold 9.76 electrons, and dxy + dx²−y² − (dxz + dyz)/2 − dz² is −0.01, with z along the axis of Vzz. These counts move charge from anions to cations, so they compare only between sites with like neighbours, and to about 0.03 electron. A positive imbalance makes Vzz more positive, but uneven p orbitals, which aren't counted, often outweigh it.", "The gradient at Au1, Au2 and Au3 is less sure than the known error says. Those of linear gold(I) were 11 to 38% too small, and those of square-planar gold(III) up to 1.9 mm/s off, most of all where the measured one is near zero.", "The remaining notes are on the crystal's structure and ground state.", "The crystal's relaxation moved far from the starting structure."]}, "run_times": {"this_property": ["r²SCAN+rVV10 single point with electric field gradients (14 atoms, 480 k-points): 65 s on 16 vCPUs (Intel Xeon).", "r²SCAN+rVV10 single point with electric field gradients on a coarser k-mesh as a check (14 atoms, 240 k-points): 6.5 min on 4 vCPUs (Intel Xeon).", "r²SCAN+rVV10 single point (14 atoms, 240 k-points): 1.7 min on 16 vCPUs (Intel Xeon).", "Together these used 70 vCPU-minutes."]}}